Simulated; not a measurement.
{"formula": "Sr2LaTaN4", "space_group": "Pmn2_1", "property": "band gap under pressure", "method": {"name": "r²SCAN, from cells of slightly less and more volume with the shape and atoms relaxed, at 0 K", "program": "dft", "known_error": "In our tests of r²SCAN on nine mostly stiff crystals without moments, the gap's dE/d ln V was on average 1.0 eV from the measured one and its dE/dP 7 meV per GPa, though a soft crystal's error per GPa can be many times that."}, "notes": ["The slopes leave out spin–orbit coupling, which can change them.", "The remaining notes are on the crystal's structure and ground state.", "The gap in r²SCAN is typically 20 to 30% too narrow, by our tests."], "caution": "Some of these results are doubtful; see the notes after them.", "values": {"gap_slope_with_pressure_meV_per_GPa": null, "gap_slope_with_log_volume_eV": null, "least_direct_gap_slope_with_log_volume_eV": null, "hydrostatic_bulk_modulus_GPa": 80.7}, "structure": {"cell": {"a": 7.745, "b": 7.073, "c": 5.701}, "sites": [["Sr", "4b", 0.2449, 0.167, 0], ["La", "2a", 0, 0.3609, 0.4941], ["Ta", "2a", 0, 0.6735, 0.9721], ["N", "2a", 0, 0.405, 0.0621], ["N", "2a", 0, 0.6662, 0.6345], ["N", "4b", 0.2183, 0.8053, 0.0495]], "relaxed_in": "r²SCAN", "starting_structure": "a calculated one from the Alexandria database"}, "ground_state": {"method": "r²SCAN", "program": "dft", "energy_above_hull_meV_per_atom": 18, "band_gap_eV": 2.15, "band_gap_with_spin_orbit_eV": 2.14, "magnetic_order": "none"}, "notes_on_the_results": {"notes": ["With 2% less and more volume (steps of 0.02 in ln V), and the shape and atoms relaxed, the pressure changes by +1.66 and −1.57 GPa, which is a bulk modulus of 80.7 GPa. Each 1% of volume changes a by 0.23%, b by 0.02% and c by 0.75%.", "The r²SCAN gap changes by −18 meV when squeezed and by −14 meV when stretched. Those make no single slope. The squeezed side alone gives a dE/d ln V of 0.92 eV and the stretched side −0.69, and neither counts as a result.", "The least direct gap changes by −12 meV when squeezed and by −13 meV when stretched. Those make no single slope. The squeezed side alone gives a dE/d ln V of 0.59 eV and the stretched side −0.63, and neither counts as a result."]}, "run_times": {"this_property": ["r²SCAN relaxation in a fixed cell, 6 runs (16 atoms, 120 k-points): from 23 s (4 steps) to 31 s (5 steps) on 16 vCPUs, summing to 2.7 min.", "r²SCAN single point with band energies, 3 runs (16 atoms, 36 k-points, bands at 47 k-points): 13 to 14 s each on 16 vCPUs (AMD EPYC), summing to 41 s.", "Together these used 54 vCPU-minutes."]}}